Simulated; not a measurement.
{"formula": "CsP7", "space_group": "Pbcm", "property": "surface energy and band edges", "of": {"face": "(1 1 0)", "termination": "P, with 3 P (out of 7 P) at 0.39 Å, half a plane of P at 1.15 Å, 2 P at 1.35 Å, 2 P at 1.57 Å, half a plane of P at 2.50 Å, 4 P (out of 7 P) at 3.26 Å and 2 Cs at 4.87 Å beneath it as cut"}, "method": {"name": "r²SCAN+rVV10 on a slab, with HSE06 for the band edges that are marked so", "program": "dft", "known_error": "In our tests on ten faces, ionisation energies were on average 0.4 eV off in HSE06 and 0.8 in r²SCAN, and up to 1.1 and 1.7 too low (MgO), and seven faces' affinities 0.3 and 0.4 eV off on average, and up to 0.9 and 1.2; the surface energy is untested."}, "notes": ["The band edges are the crystal's own, and leave out the face's states in the gap.", "The cut isn't flat, but goes round some atoms.", "The cut breaks 18.8 Cs–P (3.60 to 4.05 Å) bonds per nm², for the two new faces together.", "The slab is bare and stoichiometric. A learned potential (PET-OMat) chose its cut and starting positions, from which r²SCAN+rVV10 relaxed it, with its middle held. A reconstruction may have been missed.", "The remaining notes are on the crystal's structure and ground state.", "The gap in r²SCAN+rVV10 is typically 20 to 30% too narrow, by our tests."], "structure": {"cell": {"a": 9.086, "b": 9.469, "c": 9.708}, "sites": [["Cs", "4c", 0.2132, 0.25, 0], ["P", "4d", 0.0836, 0.686, 0.25], ["P", "4d", 0.2516, 0.5283, 0.25], ["P", "4d", 0.4419, 0.6624, 0.25], ["P", "8e", 0.1646, 0.6242, 0.6348], ["P", "8e", 0.3964, 0.6772, 0.5898]], "relaxed_in": "r²SCAN+rVV10", "starting_structure": "a calculated one from the Materials Project", "slab": {"atoms": 96, "thickness_A": 19.7, "surface_cell": {"a": 9.71, "b": 13.12, "gamma": 90.0}}}, "values": {"surface_energy_J_per_m2": 0.31, "ionisation_energy_eV": 5.77, "electron_affinity_eV": 4.37, "ionisation_energy_hse06_eV": 6.02, "electron_affinity_hse06_eV": 4.12, "gap_at_face_eV": 0.72, "filled_surface_states_above_valence_top_eV": 0.68, "tensile_surface_stress_averaged_over_directions_N_per_m": -0.1, "outer_atoms_move_out_from_slab_middle_A": {"P": -0.27}}, "ground_state": {"method": "r²SCAN+rVV10", "program": "dft", "energy_above_hull_meV_per_atom": 0, "magnetic_order": "none"}, "notes_on_the_results": {"notes": ["Another cut of this face gives 0.27 J/m²."]}, "run_times": {"this_property": ["The learned potential PET-OMat, first guess at the structure, which DFT may not use (32 atoms): 15 s on 4 vCPUs (AMD EPYC).", "The learned potential PET-OMat, screening and relaxations of candidate slabs, 3 runs (at most 128 atoms): from 2.2 min (1 face) to 12 min (12 faces) on 16 vCPUs (AMD EPYC), summing to 16 min.", "r²SCAN+rVV10 relaxation in a fixed cell, 10 runs (cell with vacuum): from 30 s (64 atoms, 4 k-points, 7 steps) to 92 s (96 atoms, 6 k-points, 6 steps) on 16 vCPUs (AMD EPYC), summing to 8.3 min.", "r²SCAN+rVV10 single point, 19 runs: from 7 s (32 atoms, 3×3×3 k-mesh) to 53 s (96 atoms, 9 k-points, cell with vacuum) on 16 vCPUs (AMD EPYC), summing to 7.2 min.", "r²SCAN+rVV10 single point with band energies, 6 runs: from 8 s (32 atoms, 3×3×3 k-mesh, bands at 1 k-point) to 2.1 min (96 atoms, 9 k-points, bands at 12 k-points, cell with vacuum) on 16 vCPUs (AMD EPYC), summing to 7.8 min.", "HSE06 single point with band energies (32 atoms, 8 k-points, bands at 1 k-point): 22 s on 32 vCPUs (AMD EPYC).", "HSE06 single point, 5 runs (64 atoms, cell with vacuum): from 76 s (2 k-points) to 2.2 min (4 k-points) on 16 vCPUs (AMD EPYC), summing to 8.2 min.", "Together these used 13 vCPU-hours.", "These runs were for 5 cuts of its faces together."]}}